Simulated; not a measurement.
{"formula": "K2Cu2MnCl6", "space_group": "C2/m", "property": "orbital make-up of the electronic states", "method": {"name": "r²SCAN+U+rVV10 (U = 1.7 eV on Mn), with Löwdin's projections of the states", "program": "our DFT code", "known_error": "In our tests on eleven compounds of Cr to Ni, VASP's U, which acts on other orbitals than our DFT code's, gave the d states 1 to 9 points more of the valence edge, in one made the lowest empty state another band's, and moved the d states' centre up by up to 0.4 eV and the anion's p down by up to 0.6 in the five where those were compared, while another choice of orbitals often changes a share by 10 to 60% of itself."}, "notes": ["Our DFT code projects the states on free atoms' orbitals, made orthogonal by Löwdin's method, and our own script averages over energy, so counts and shares are approximate.", "A shell's centre is the mean energy of the middle 80% of its filled states, over all its element's atoms, and its marks are the means around their 10% and 90% points. Its count includes its share of the bonds, so a formally empty shell has one too.", "Energies are from the valence-band top, and states are counted down to −12 eV, or −17 for K 3p and Cl 3p. A shell may have gaps between its marks, so its centre is a mean and needn't be a level. Weight in a distant band can pull a mark far out, and the centre too.", "The U lowers the filled states of the shell that it acts on and raises the empty ones, so these figures depend on its size.", "The shares of the highest filled and the lowest empty state are means over any states that are degenerate with them. Those within 0.3 eV can differ, since a flatter band nearby can outweigh that state.", "The remaining notes are on the crystal's structure and ground state.", "r²SCAN binds monovalent Cu in halides too weakly against divalent Cu and the metal, by 0.3 to 0.5 eV for each Cu atom in our tests against measurement. So it makes the real CuCl, CuBr and CuI unstable, and halides with less Cu too stable.", "In our tests on five chlorides and bromides, the gap in r²SCAN with a U was up to 1.5 eV too narrow.", "r²SCAN+U+rVV10 can choose the wrong magnetic order, or give one to a crystal that really has none."], "caution": "Some of these results are doubtful; see the notes after them.", "values": {"filled_shells": {"K 3p": {"electrons_per_atom": 6.0, "centre_eV": -13.49, "lower_mark_eV": -13.5, "upper_mark_eV": -13.4}, "Cu 3d": {"electrons_per_atom": 9.8, "centre_eV": -0.96, "lower_mark_eV": -3.2, "upper_mark_eV": -0.2}, "Mn 3d": {"electrons_per_atom": 5.2, "centre_eV": -4.03, "lower_mark_eV": -5.5, "upper_mark_eV": -2.2}, "Cl 3p": {"electrons_per_atom": 5.7, "centre_eV": -3.79, "lower_mark_eV": -5.4, "upper_mark_eV": -1.9}}, "shares_within_0.3_eV_of_the_valence_band_top_percent": {"Cu 3d": 73, "Cl 3p": 23, "Mn 3d": 1, "the rest": 2}, "shares_within_0.3_eV_of_the_conduction_band_bottom_percent": {"Cl 3p": 9, "Cu 3d": 6, "Mn 3d": 3, "the rest": 83}, "shares_of_the_highest_filled_state_percent": {"Cu 3d": 68, "Cl 3p": 27, "Mn 3d": 3, "the rest": 2}, "shares_of_the_lowest_empty_state_percent": {"Cl 3p": 7, "Cu 3d": 6, "Mn 3d": 1, "the rest": 86}}, "structure": {"cell": {"a": 12.369, "b": 7.076, "c": 7.114, "beta": 121.31}, "sites": [["K", "4i", 0.2341, 0, 0.7043], ["Cu", "4i", 0.4438, 0, 0.2867], ["Mn", "2a", 0, 0, 0], ["Cl", "4i", 0.2364, 0, 0.1413], ["Cl", "8j", 0.0501, 0.2427, 0.2943]], "relaxed_in": "r²SCAN+U+rVV10 (U = 1.7 eV on Mn)", "starting_structure": "a calculated one from the Alexandria database"}, "ground_state": {"method": "r²SCAN+U+rVV10", "program": "our DFT code", "energy_above_hull_meV_per_atom": 50, "magnetic_order": "antiferromagnetic"}, "notes_on_the_results": {"notes": ["The highest energy at which K 3p holds most of the states is −13.43 eV, and the next band begins 6.90 eV above that.", "The rest of the states lies in shells that aren't named, such as most elements' outer s, or in no orbital, as between the atoms. At the conduction-band bottom it is so large that the named shells are a poor description. Most metals' empty p shells aren't projected on, so their neighbours' counts and shares take in part of that weight."]}, "run_times": {"this_property": ["Our DFT code, r²SCAN+U+rVV10 single point with density of states (22 atoms, 48 k-points, 384-point k-mesh for the density of states, spin-polarised): 9.0 min on 16 vCPUs (Intel Xeon)."]}}